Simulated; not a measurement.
{"formula": "Li2MnO2", "space_group": "P-3m1", "property": "lattice thermal conductivity", "of": {"temperature_K": 600}, "method": {"name": "the phonons' Boltzmann equation with three-phonon, four-phonon and isotope scattering but none by spins, and wave-like tunnelling between branches, on forces from r²SCAN+U", "program": "The DFT code, phono3py 4.13 and FourPhonon 1.3, with our own scripts for the force constants", "known_error": "In our tests near 300 K, some in PBEsol, crystals that were too anharmonic for this method or had imaginary modes came out at 0.3 to 4 times the measured value."}, "notes": ["Wavevectors q are in the reciprocal axes of the conventional cell.", "The remaining notes are on the crystal's structure and ground state.", "A non-collinear magnetic order, of which none was calculated, may be lower.", "In our tests on oxides of divalent Mn or Ni, the gap in r²SCAN with a U was mostly too narrow, by up to 1.8 eV.", "r²SCAN+U can choose the wrong magnetic order, or give one to a crystal that really has none."], "caution": "Some of these results are doubtful; see the notes after them.", "values": {"conductivity_W_per_m_K": null}, "structure": {"cell": {"a": 3.169, "c": 5.268}, "sites": [["Li", "2d", "1/3", "2/3", 0.3703], ["Mn", "1a", 0, 0, 0], ["O", "2d", "1/3", "2/3", 0.7519]], "relaxed_in": "r²SCAN+U (U = 1.7 eV on Mn)", "starting_structure": "a measured one from the Crystallography Open Database"}, "ground_state": {"method": "r²SCAN+U", "program": "dft", "energy_above_hull_meV_per_atom": 6, "magnetic_order": "antiferromagnetic"}, "notes_on_the_results": {"notes": ["The conductivity isn't settled, since at 600 K the calculated widths of its phonons are on average 8.3% of their frequencies, and we trust this perturbation theory only up to 8%. The fitted force constants give no imaginary phonon.", "The solution itself came to 3.68 W/(m K), as a mean over directions. That and the figures below may be far off, and count as no values. In our tests, crystals that were too anharmonic mostly came out at 0.4 to 0.9 times their measured conductivities, but CuI at 4 times. The force constants were fitted to the forces in 34 randomly displaced supercells, with Born charges found by perturbation theory with PBEsol+U, on the crystal as relaxed in that, with a U of 3.9 eV on Mn.", "By direction, the solution came to 4.04 W/(m K) in the plane of a and b, and 2.97 along c.", "The forces are those of the antiferromagnetic state that was calculated, at 0 K. Its spins then have less symmetry than the crystal, so the fit averages the force constants over their domains, and misses the harmonic forces by 3.5%. Heat that the spins carry is left out, and so is their scattering of phonons. That scattering would lower the lattice's part, above all where the spins are disordered. In our test at 300 K, MnF₂, MnO and MnTe, and NiO and Fe₂O₃ with a U, came out at 0.7 to 1.4 times their measured conductivities, but Cr₂O₃ at 3.4 times.", "The heat capacity is 4.18 MJ/(m³ K). In displacements as large as classical thermal motion's, the cubic forces are 25% of the harmonic ones. The strongest bonds set that figure, which says little of a loosely held atom. Over all the modes, most of which carry little heat, the phonons' widths are on average 8.3% of their frequencies. Four-phonon collisions make 16% of the scattering of those that carry the heat.", "Half of the heat is carried by phonons below 103 cm⁻¹, and nine tenths below 371, in a spectrum that reaches 673. Half is carried by free paths of over 7.4 nm, in modes that hold 0.84% of the heat capacity. Half is carried by phonons that are faster than 4.2 km/s, and half by those that live longer than 1.7 ps. These medians follow whichever modes still carry the heat, so more scattering can raise them.", "By frequency, in steps of 50 cm⁻¹ from zero, the shares of the heat are 14, 35, 18, 4, 5, 5, 6, 6 and 2%, with 5% above 450. By branch, counted from the lowest at each wavevector, the first 6 carry 15, 30, 26, 7, 4 and 2%, and the other 9 together 16%.", "These are the 8 modes with the largest shares of the heat on this mesh of 2,601 wavevectors, each with its number of equivalent wavevectors, its frequency, speed and lifetime, and their joint share: branch 3 at q = (1/17, 0, 0), ×6, 54 cm⁻¹, 7.5 km/s, 9.0 ps, 6.2%; branch 2 at q = (1/17, 0, 1/9), ×6, 49 cm⁻¹, 4.7 km/s, 18 ps, 4.4%; branch 3 at q = (0, 1/17, 1/9), ×6, 78 cm⁻¹, 7.3 km/s, 5.4 ps, 3.1%; branch 2 at q = (1/17, 1/17, 0), ×6, 61 cm⁻¹, 4.8 km/s, 14 ps, 2.9%; branch 2 at q = (1/17, 0, 0), ×6, 31 cm⁻¹, 4.5 km/s, 11 ps, 2.8%; branch 3 at q = (0, 0, 1/9), ×2, 52 cm⁻¹, 7.3 km/s, 10 ps, 2.4%; branch 1 at q = (1/17, 0, 0), ×6, 30 cm⁻¹, 4.4 km/s, 7.1 ps, 1.7%; branch 2 at q = (0, 1/17, 1/9), ×6, 41 cm⁻¹, 4.2 km/s, 7.9 ps, 1.5%. The modes nearest Γ also stand for the longer waves that the mesh misses, so their shares, and those of the lowest frequencies, depend on the mesh. The four-phonon rates are sampled at random, so the lifetime and share of a mode that is scattered mostly that way can be far off.", "It would be 17% higher without four-phonon scattering, the same with one isotope of each element, and the same by relaxation times, which treat every collision as resisting the flow. Tunnelling between modes gives 18% of it, or 0.66 W/(m K), which is left out of the shares of the heat above. Our own correction for the longest sound waves, which phono3py's mesh samples poorly, gives 9% of the conductivity. In grains of 100 nm, whose walls scatter every phonon, it is 3.19 W/(m K), or 87% as much. That includes 0.66 W/(m K) of tunnelling, which was calculated again with the walls' scattering added to the modes' widths. Of the heat in those grains, tunnelling aside, half is carried below 115 cm⁻¹ and nine tenths below 384, and the lowest three branches carry 65%. With tunnelling, the conductivity within such a grain is 3.53 W/(m K) along a, 3.53 along b and 2.52 along c. Tunnelling isn't calculated again for the mean values without four-phonon scattering and with one isotope of each element, but is held at 0.66 W/(m K).", "By the fitted force constants, the lowest optical mode at Γ is 194 cm⁻¹, moving the atoms mostly perpendicular to c, with 45% of its kinetic energy on Mn, 40% on O and 15% on Li; and the lowest mode of the waves that double the cell, at A, is 103 cm⁻¹, moving the atoms mostly perpendicular to c, with 90% of its kinetic energy on Mn. A mode can be low because its atoms are heavy, so these shares needn't show which atom is held most loosely.", "At 600 K its phonons are strongly damped. Heat then also shifts their frequencies, which is left out, and can change the value by a third or more.", "A separate calculation of its harmonic spectrum, by frozen waves, found no imaginary mode at its own wavevectors.", "The remaining notes are on the crystal's structure and ground state.", "In its magnetic order, a distortion shifts atoms by up to 0.02 Å, which is averaged out in the structure that is given."]}, "run_times": {"this_property": ["Drawing of randomly displaced supercells: 1 s on 4 vCPUs (AMD EPYC).", "r²SCAN+U single point, 38 runs (spin-polarised): from 7 s (60 atoms, 2×2×2 k-mesh) to 31 s (100 atoms, 2×2×2 k-mesh) on 16 vCPUs, summing to 11 min.", "PBEsol+U single point (20 atoms, 50 k-points, spin-polarised): 10 s on 4 vCPUs (AMD EPYC).", "PBEsol+U single point (20 atoms, 216 k-points, spin-polarised): 14 s on 16 vCPUs (AMD EPYC).", "PBEsol+U relaxation (20 atoms, 50 k-points, spin-polarised, 5 steps): 8 s on 16 vCPUs (AMD EPYC).", "PBEsol+U single point with band energies, 3 runs (20 atoms, 216 k-points, spin-polarised): from 11 s (bands at 20 k-points) to 16 s (bands at 102 k-points) on 16 vCPUs (AMD EPYC), summing to 38 s.", "PBEsol+U DFPT permittivity and Born charges with their ground state (20 atoms, 50 k-points, further k-points of its own for the field's response, spin-polarised): 29 s on 16 vCPUs (AMD EPYC).", "phono3py and FourPhonon, phonon Boltzmann transport with three-phonon scattering and randomly sampled four-phonon processes, after a fit of force constants to given forces (5 atoms, 2,601 three-phonon q-points): 2.6 min on 16 vCPUs (AMD EPYC).", "Together these used 4.0 vCPU-hours."]}}